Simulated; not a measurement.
{"title": "Diffusion of Be through hexagonal NbN, by Nb vacancies", "series": ["Be in conducting nitrides, on a metal's site", "Guests in hexagonal NbN, on the Nb site"], "method": "Plane-wave PAW DFT in our DFT code, in a neutral periodic cell of the ideal crystal, of fixed size, at 0 K, with no zero-point energy or spin–orbit coupling. The learned potential PET-OMat-S 1.0 proposed starting structures, and gives none of the values. r²SCAN relaxed them with quicker settings: a 2×2×2 k-mesh, a smearing of 0.2 eV, coarser grids, larger cores for a host's late metals, and plane waves that fade out around 390 eV. r²SCAN's energies are single points at those structures, on a 6×6×6 mesh (interpolated from a coarser one) with that cutoff at 510 eV and a search for lower electronic and magnetic states, and are extrapolated from a smearing of 0.1 eV to none. PBEsol, RPBE and optB86b-vdW gave single points on the coarse mesh, with spin only where r²SCAN has moments and with those structures stretched to each one's own lattice, and take r²SCAN's correction for the mesh.", "search": "The potential found 14 forms and tried 125 paths between them. r²SCAN then made 19 relaxations, screened the saddles that could matter by single points, and made 36 climbing-image elastic bands, from bent starts. No saddle's vibrations were calculated. The search allows one vacancy, within 5.2 Å of the guest, and at most one host atom on a wrong site, so it leaves out clusters of vacancies. This is diffusion through the perfect lattice, while in a real film grain boundaries are often much faster.", "definitions": "The migration barrier is the highest saddle of the lowest path found on which the guest can travel without end, over the defect's lowest form. The pair has to travel as a whole, so the vacancy must also get round the guest, or leave it and come back. A binding energy is positive where the two attract. The activation energies are the highest saddle over the lone guest on its site, with and without the cost of making the vacancy, and hold at low temperature while few guests are paired. But where a vacancy costs less than the binding energy, most guests on these sites are paired in equilibrium, so the one with equilibrium vacancies counts from the pair, and equals the migration barrier. Clusters aren't allowed for. A guest that prefers another sort of site has to pay that difference too. A removed host atom goes to a reservoir at either of two limits. Each is where the host meets that pure element (body-centred cubic Nb; N₂ gas) or, if that comes first, where the other element's vacancies cost nothing. Each method has its own limits, which are named as in r²SCAN. These are outer bounds, which ignore antisites, the host's other compounds and any that the guest would form. A relaxation volume is by how much the defect would swell the crystal at a fixed shape (which the bulk modulus also assumes), and directions are on the conventional cell's three axes.", "known_errors": "Against measurements, the main method's activation energies with equilibrium vacancies, taken at a pure element's chemical potential or midway between the two and not at these records' narrower limits, were 51% off on average (2.25 eV, and at worst 101% too high, for Mo in MoSi₂) for 10 cases in TiC, ZrC, NbC, NiAl, MoSi₂, TiSi₂, CoSi₂ and TiN, and 9 were too high. That misses our mark for the values. The other functionals erred alike. The cell's size and the search's limits explain a part. The rest, which wasn't tested, is probably that real samples are off stoichiometry, and diffuse by clusters of defects or along boundaries. So diffusion in a real film may be many decades faster. The barrier wasn't checked apart from the other terms. In tests, a final mesh 1.6 times as dense moved 9 barriers by 0.01 eV on average (0.4% of their size, and 0.03 eV at most), and 21 vacancies' formation energies by 0.03 eV on average (1.4% of their size, and 0.13 eV at most). Cells of twice the size moved 14 barriers by 0.09 eV on average (3.0% of their size, and 0.39 eV at most), and 12 vacancies' formation energies by 0.07 eV on average (2.3% of their size, and 0.29 eV at most). VASP in our DFT code's place moved 7 barriers by 0.01 eV on average (0.3% of their size, and 0.02 eV at most), and 4 vacancies' formation energies by 0.01 eV on average (0.3% of their size, and 0.02 eV at most). The search can miss a lower path or form. Of 53 routes that a test searched again, twice as hard and with other potentials, 4 ended with a saddle or a resting form over 0.1 eV lower, and 2 with one that much higher, by up to 23% of the barrier. Binding energies are less sure in proportion. The denser mesh moved 7 of them by 0.03 eV on average (9% of their size, and 0.06 eV at most), and the larger cells moved 10 by 0.04 eV (10%, and 0.14 eV at most).", "host": {"name": "hexagonal NbN", "structure": "WC type", "space_group": "P-6m2 (187)", "r²SCAN lattice constants, Å": [2.953, 2.953, 2.876], "r²SCAN bulk modulus, GPa": 332, "supercell": "128 sites, at least 11.5 Å from their images", "formation energy, eV per atom": {"r²SCAN": -1.33, "PBEsol": -1.33, "RPBE": -0.95, "optB86b-vdW": -1.34}, "r²SCAN mean Bader charges, e": {"Nb": 1.59, "N": -1.59}, "r²SCAN chemical potentials, in eV from the pure elements'": {"Nb-rich": {"Nb": 0.0, "N": -2.66}, "N-rich": {"Nb": -2.66, "N": 0.0}}}, "values": {"migration barrier, eV": {"r²SCAN": 2.76, "PBEsol": 2.77, "RPBE": 2.55, "optB86b-vdW": 2.86}, "vacancy's formation energy, eV": {"against pure Nb": {"r²SCAN": 3.69, "PBEsol": 3.69, "RPBE": 3.07, "optB86b-vdW": 3.71}, "Nb-rich": {"r²SCAN": 3.69, "PBEsol": 3.69, "RPBE": 3.07, "optB86b-vdW": 3.71}, "N-rich": {"r²SCAN": 1.03, "PBEsol": 1.03, "RPBE": 1.17, "optB86b-vdW": 1.04}}, "activation energy with equilibrium vacancies, eV": {"Nb-rich": {"r²SCAN": 5.07, "PBEsol": 5.25, "RPBE": 4.39, "optB86b-vdW": 5.26}, "N-rich": {"r²SCAN": 2.76, "PBEsol": 2.77, "RPBE": 2.55, "optB86b-vdW": 2.86}}, "binding energy of the lowest pair, eV": {"r²SCAN": 1.39, "PBEsol": 1.21, "RPBE": 1.24, "optB86b-vdW": 1.31}, "activation energy at a fixed concentration of vacancies, eV": {"r²SCAN": 1.38, "PBEsol": 1.56, "RPBE": 1.31, "optB86b-vdW": 1.55}, "r²SCAN binding energy of a pair 5.11 Å apart, partly with the quicker settings, eV": -0.09, "the path's highest hop that moves the guest": {"in which": "the guest moves 1.64 Å", "its top over the lowest pair, eV": {"r²SCAN": 0.83, "PBEsol": 0.74, "RPBE": 0.74, "optB86b-vdW": 0.85}}, "directions": "That barrier is for travel within the (0 0 1) plane or any equivalent. A vacancy that goes further than 5.2 Å from the guest wasn't tried, and might open more directions at that barrier.", "migration barrier in all three dimensions (an upper bound), eV": {"r²SCAN": 2.94, "PBEsol": 2.95, "RPBE": 2.6, "optB86b-vdW": 2.96}, "agreement": "r²SCAN, PBEsol, RPBE and optB86b-vdW put the migration barrier from 2.55 to 2.86 eV, a spread of 11% of r²SCAN's value."}, "rates": {"about": "Each is log₁₀ of a rate in s⁻¹, as ν exp(−E/kT) with that functional's energy. ν is 3.8 THz, the frequency in a sine-shaped well of the limiting hop's r²SCAN height, length and mass. That leaves out the entropy and the number of equivalent hops, which can add two or more decades, and an error of 0.1 eV is 0.75 decades at 400 °C.", "one pair's passages over the highest saddle": {"100 °C": {"r²SCAN": -24.7, "PBEsol": -24.9, "RPBE": -21.9, "optB86b-vdW": -26.1}, "400 °C": {"r²SCAN": -8.1, "PBEsol": -8.2, "RPBE": -6.5, "optB86b-vdW": -8.8}, "800 °C": {"r²SCAN": -0.4, "PBEsol": -0.4, "RPBE": 0.6, "optB86b-vdW": -0.9}}}, "the lowest form, in r²SCAN": {"form": "The guest lies off the sites, 1.44 Å from the nearest. Empty sites: Nb (1.4 Å from the guest), Nb (1.4 Å from the guest).", "guest's nearest atoms' distances, Å": {"N": [1.71, 1.71, 1.71]}, "guest's Bader charge, e": 1.72, "guest's Bader volume, Å³": 1.9, "guest's moment, μB": 0.05, "relaxation volume, Å³": -7.4, "atoms around the guest (x y z from it, Å)": "N -1.48 -0.86 0.00; N 0.00 1.71 0.00; N 1.48 -0.86 0.00; Nb -1.48 -2.51 1.44; Nb -1.48 -2.51 -1.44; Nb 1.44 2.54 1.44; Nb 1.44 2.54 -1.44; Nb 1.48 -2.51 1.44; Nb -2.92 -0.02 1.44; Nb 2.92 -0.02 1.44; Nb 1.48 -2.51 -1.44; Nb 2.92 -0.02 -1.44; Nb -2.92 -0.02 -1.44; Nb -1.44 2.54 1.44; Nb -1.44 2.54 -1.44; N 0.00 -3.37 0.00; N 2.92 1.69 0.00; N -2.92 1.69 0.00; N 1.56 -0.90 2.94; N 1.56 -0.90 -2.94; N -1.56 -0.90 -2.94; N -1.56 -0.90 2.94"}, "the highest saddle, in r²SCAN": {"on a hop in which": "an atom of Nb moves 2.69 Å", "that atom's nearest atoms' distances, Å": {"N": [1.92, 1.94]}, "guest's nearest atoms' distances, Å": {"N": [1.69, 1.69]}, "guest's moment, μB": 0.0, "relaxation volume, Å³": -3.9, "atoms around the guest (x y z from it, Å)": "N 0.55 1.34 0.87; N -0.88 -1.15 0.87; Nb 0.60 -0.34 2.35; Nb -2.39 -0.33 -0.57; Nb -0.91 2.23 -0.57; N 2.02 -1.16 1.04; N 0.58 1.44 -2.03; N -0.96 -1.23 -2.03; N -2.39 1.38 0.88; Nb -0.86 -2.88 -0.58; Nb 2.06 2.18 -0.58; N 2.03 -1.17 -2.13; Nb -2.37 -0.33 2.32; Nb -0.90 2.22 2.32; N -2.39 1.38 -1.99; Nb 0.57 -0.33 -3.35; Nb 2.98 -1.72 -0.55"}, "path": {"about": "Energies here are r²SCAN's with the quicker settings, over form A, which is the lowest with the final ones. These hops can be repeated without end, and each round advances the guest by 2.56 Å along [2 1 0] on average.", "forms": {"A": {"energy, eV": 0.0, "form": "The guest lies off the sites, 1.44 Å from the nearest. Empty sites: Nb (1.4 Å from the guest), Nb (1.4 Å from the guest)."}, "B": {"energy, eV": 0.69, "form": "The guest lies off the sites, 1.48 Å from the nearest. Empty sites: Nb (1.5 Å from the guest), Nb (1.5 Å from the guest)."}, "C": {"energy, eV": 0.78, "form": "The guest is on a site of Nb, 0.68 Å from its centre. Empty site: Nb (3.1 Å from the guest)."}, "D": {"energy, eV": 0.76, "form": "The guest lies off the sites, 0.75 Å from the nearest. Empty sites: Nb (0.8 Å from the guest), Nb (3.1 Å from the guest)."}, "E": {"energy, eV": 1.81, "form": "The guest lies off the sites, 0.95 Å from the nearest. Empty or shared sites: Nb (0.9 Å from the guest), Nb (3.3 Å from the guest), Nb (3.7 Å from the guest). An atom of Nb (2.5 Å from the guest) lies off the sites, 2.09 Å from an atom of N."}, "F": {"energy, eV": 1.77, "form": "The guest lies off the sites, 0.78 Å from the nearest. Empty or shared sites: Nb (0.8 Å from the guest), Nb (3.6 Å from the guest), Nb (3.6 Å from the guest). An atom of Nb (2.6 Å from the guest) lies off the sites, 2.15 Å from an atom of N."}}, "hops": [{"from": "B", "to": "C", "in which": "the guest moves 1.64 Å", "top, eV": 0.89}, {"from": "C", "to": "D", "in which": "the guest moves 1.24 Å", "top, eV": 0.89}, {"from": "D", "to": "E", "in which": "an atom of Nb moves 1.5 Å", "top, eV": 2.38}, {"from": "E", "to": "F", "in which": "the guest moves 0.84 Å", "top, eV": 1.85}, {"from": "F", "to": "E", "in which": "the guest moves 0.84 Å", "top, eV": 1.85}, {"from": "E", "to": "D", "in which": "an atom of Nb moves 1.5 Å", "top, eV": 2.38}, {"from": "D", "to": "C", "in which": "the guest moves 1.24 Å", "top, eV": 0.89}, {"from": "C", "to": "C", "in which": "an atom of Nb moves 2.69 Å", "top, eV": 2.83}, {"from": "C", "to": "B", "in which": "the guest moves 1.64 Å", "top, eV": 0.89}]}, "run_times": ["r²SCAN relaxation of the perfect supercell, in our DFT code (128 atoms): 78 s on 16 vCPUs (AMD EPYC).", "r²SCAN single points at the full cutoff, on the fine mesh with a search for lower electronic states, and on the coarse mesh, in our DFT code, 2 runs (127 to 128 atoms): 542 to 914 s each on 16 vCPUs (AMD EPYC).", "single points in PBEsol, RPBE, optB86b-vdW, in our DFT code, 2 runs (127 to 128 atoms): 111 to 141 s each on 8 vCPUs (AMD EPYC).", "relaxations of a reference crystal or molecule in each functional, in our DFT code, 8 runs (1 to 2 atoms): 6 to 19 s each on 8 vCPUs (AMD EPYC).", "a search for forms and paths with the learned potential PET-OMat-S 1.0, which only proposes structures (127 atoms): 2,694 s on 8 vCPUs (AMD EPYC).", "a stretch of the search for the lowest path, which is many r²SCAN relaxations and elastic bands, in our DFT code (127 atoms): 1,047 s on one H100.", "r²SCAN single points at the full cutoff, on the fine mesh with a search for lower electronic states, and on the coarse mesh, in our DFT code, 5 runs (127 to 128 atoms): 44 to 93 s each on one H100.", "single points in PBEsol, RPBE, optB86b-vdW, in our DFT code, 2 runs (127 to 128 atoms): 29 to 75 s each on one H100.", "a search for single sites' forms with the learned potential PET-OMat-S 1.0, which only proposes structures, 2 runs (127 to 128 atoms): 130 to 329 s each on 4 vCPUs (AMD EPYC, Intel Xeon).", "r²SCAN relaxations of one site, in our DFT code, 2 runs (127 to 128 atoms): 106 to 219 s each on 8 vCPUs (AMD EPYC, AMD EPYC 9755)."]}